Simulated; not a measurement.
{"formula": "MgAg3Ga2", "space_group": "Cmmm", "property": "optical response and colour of a metal", "method": {"name": "r²SCAN", "program": "dft", "known_error": "In our tests on 21 metals, its reflectance near 633 nm missed the measured one by 4 percentage points in the median, but by 19 to 28 in copper, TiN and AuAl₂, and in an earlier test by 38 in VN."}, "notes": ["The spectrum is that of independent particles, without local fields or spin–orbit coupling. The free electrons' damping isn't calculated, but taken as 0.1 eV. The transitions between bands are smeared by 0.1 eV, and their lifetimes, which would smooth peaks and dips, are left out.", "A reflectance is a flat surface's at normal incidence, and the colour is that of its mirror reflection in daylight. They and ε are means over polarisations. The film is free-standing and has that mean ε, and the sunlight is AM1.5G. The sphere is far smaller than the wavelength, and a value for a range is a mean over photon energy.", "r²SCAN puts the filled d bands of Ag too high, so any transitions from them begin too low, in a true metal by some tenths of an eV.", "The lowest plasmon is taken as the first energy at which ε₁ rises through zero with an ε₂ under 2, or under 5 if that zero is sharp. The strongest peak of energy loss can lie far higher. Over 8 eV ε₁ often grazes zero, so the plasmon can be many eV wide, and another zero could have counted. Its energy hasn't been tested against measurement."], "structure": {"cell": {"a": 4.065, "b": 12.302, "c": 4.123}, "sites": [["Mg", "2a", 0, 0, 0], ["Ag", "2c", 0.5, 0, 0.5], ["Ag", "4j", 0, 0.1658, 0.5], ["Ga", "4i", 0, 0.3272, 0]], "relaxed_in": "r²SCAN", "starting_structure": "a calculated one from the Alexandria database"}, "values": {"unscreened_plasma_energy_of_free_electrons_eV": 7.68, "least_unscreened_plasma_energy_over_polarisations_eV": 7.32, "polarisation_of_plasmon_and_onset": "none, as they are those of the mean ε", "lowest_plasmon_eV": 10.6, "interband_onset_eV": null, "reflectance_percent": {"450 nm": 70, "550 nm": 72, "633 nm": 75, "650 nm": 76}, "permittivity_at_633_nm": {"ε1": -19, "ε2": 19}, "interband_ε2": {"0.5 eV": 61, "0.75 eV": 45, "1 eV": 34, "1.25 eV": 23, "1.5 eV": 25, "2 eV": 17, "3 eV": 8.9, "5 eV": 3.3}, "plasmonic_quality_−ε1/ε2_at_633_nm": 1.0, "colour_CIELAB": {"L*": 88, "a*": 1, "b*": 2, "C*": 2}, "sunlight_absorbed_by_an_opaque_piece_percent": 22, "daylight_through_a_10_nm_film_percent": 21, "width_of_hyperbolic_range_eV": 0.0, "absorption_of_a_small_sphere_in_water_um2_per_um3": {"400 to 700 nm": 13, "700 to 1350 nm": 2.8}, "mean_interband_ε2_from_800_to_2500_nm": 35}, "ground_state": {"method": "r²SCAN", "program": "dft", "energy_above_hull_meV_per_atom": 43, "magnetic_order": "none"}, "notes_on_the_results": {"notes": ["The free electrons' plasma energy is 7.68 eV (7.9 along a, 7.3 along b and 7.8 along c). With the transitions between bands, the lowest plasmon lies at 10.60 eV, where the mean ε₁ rises through zero and ε₂, with the free electrons' part, is 1.3.", "The mean ε₂ of the transitions between bands is already over 1 at 0.3 eV, the lowest energy that is looked at, so no onset is given. A clear window, in which it stays under 1 just above the plasmon, is looked for only where the plasmon lies under 5 eV.", "The absorption of a small sphere of it in water has no strong, clear peak between 0.5 and 5 eV, but rises to 159 μm² per μm³ by 5 eV. The sphere's plasmon needs ε₁ near −3.5 and a small ε₂."]}, "run_times": {"this_property": ["r²SCAN single point with independent-particle optics (6 atoms, 576 k-points, 80 bands, k·p interpolation between the k-points): 70 s on 4 vCPUs (AMD EPYC)."]}}